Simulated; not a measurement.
{"material": "amorphous SiO₂/largely crystalline HfO₂ with an oxide layer of 50% Dy and 50% Po", "family": "dipole layers between amorphous silica and largely crystalline hafnia", "design": {"dopant": "Dy", "codopant": "Po", "share": 50}, "added_cations_1e14_per_cm2": {"Dy": 3.63, "Po": 3.63}, "method": "Learned potentials made this structure. NEP89 quenched the two films, and PET-MAD relaxed them, and then, with every mass set to 25 u, melted the middle of the stack at 5000 K, held it at 3200 K for 4.5 ps, cooled it to 1400 K in 9 ps and then to 100 K, and relaxed it. r²SCAN in our DFT code at 500 eV (PAW, Γ point, dipole correction) then relaxed it for up to 12 steps, towards 0.12 eV/Å. Atoms tagged 0 stayed where the potentials put them, and those tagged 2 moved as one body. The undoped stacks' and crystalline oxides' values were calculated beforehand in our DFT code, with the same PAW files. A threshold shift is the vacuum step of a blank, which is the same stack with a layer of HfO₂, less this stack's. The learned potential is poor for open 4f shells, so it melted Y in place of Dy, and only the DFT relaxation tells the two apart. There Dy is trivalent, with its 4f electrons held in the core, so their levels are left out of the gap.", "check_against_measurements": "This method missed its check: for six elements, differences between mean shifts were 0.32 V off, where 0.25 was allowed and predicting no change gives 0.44. That supports a large change's direction, and not its size. The other quantities are unchecked. Measured with Dy alone, in other stacks: about −0.25 V from a 1 nm cap, of which an unknown share reached the interface (Van Elshocht et al., Journal of Vacuum Science and Technology B 27, 209, 2009). No measured shift was compared for Po.", "limits": "There is no silicon channel, gate metal or fixed charge, and the layer was put at the interface by hand. The potentials have no explicit long-range electrostatics. PET-MAD's energies favour large dipoles more than r²SCAN's do, so it probably exaggerates differences between layers. The slab's free faces can set its gap. The melt's height is fixed by an assumed volume for each oxide, which the added thickness mostly repeats.", "note": "This is one small glass. Its step scatters from glass to glass by 0.6 to 1.2 V, depending on the layer, so only the mean of many is a prediction. A state's shares are as our DFT code divides it among the atoms, and another division would give other shares.", "caution": "Some of these results are doubtful; see the notes after them.", "zero_of_the_shifts": "The blank only adds HfO₂ to HfO₂, which should shift nothing, yet its vacuum step lies 0.26 ± 0.05 V from that of the stack with no layer, for an unknown cause. So the zero of these shifts is unsure by about that much, and those from the blank were mostly more negative than the measured ones.", "threshold_shift_of_all_cells_V": {"mean": -0.681, "standard_error": 0.073, "cells": 126, "mean_from_the_stack_with_no_layer": -0.402}, "r2SCAN": {"vacuum_step_hafnia_less_silica_eV": -0.317, "slab_gap_eV": 3.012, "highest_filled_state_shares": {"O": 0.95, "Si": 0.0, "Hf": 0.04, "Po": 0.0, "Dy": 0.0}, "lowest_empty_state_shares": {"O": 0.47, "Si": 0.02, "Hf": 0.05, "Po": 0.45, "Dy": 0.01}, "threshold_shift_V": -0.479, "largest_force_left_eV_per_angstrom": 0.184, "dopants": {"Dy": {"effective_coordination_number": 4.38, "oxygen_bond_angstrom": 2.186, "share_of_its_oxygens_on_Si": 0.39, "share_of_its_oxygens_on_Hf": 0.61}, "Po": {"effective_coordination_number": 4.03, "oxygen_bond_angstrom": 2.104, "share_of_its_oxygens_on_Si": 0.25, "share_of_its_oxygens_on_Hf": 0.69}}, "Si_O_Si_bridges": 41, "oxygens_on_one_Si": 14, "O_O_bonds": 0}, "structure_from_the_learned_potentials": {"cell_angstrom": [10.5, 10.5, 30.0], "elements": "O Si O O Si O O O Si O O O Si Si O O Si O O Si Si Si O O O O O O O Si Si O O Si O Si Si O Si O O O O O O O Si O O Si O Si O Si O Si O O O Si O O O Si O O Si Si O O O O O O Hf O O Hf O Hf O Hf O O Hf O O O O O O Hf O O Hf Hf O O Hf O Hf O O O O O O Hf Hf Hf O Hf O Hf Hf O Hf O O O O Hf O O O Hf Hf O O Hf O O O Hf O O Hf O O O Hf O O O O O Po Po O O O O O Dy O O O Dy Dy Dy O Po O Po O O", "tags": "1110100111100111100000000110110111001101000010001111101001101001000010112221222212112121221121211111221121111122211211221122122112221211122212211111111111111111111111", "positions_angstrom": [[4.99, 7.515, 14.922], [9.651, 9.52, 12.164], [5.938, 6.123, 9.42], [5.727, 4.44, 7.568], [8.162, 7.074, 12.054], [9.86, 3.636, 6.168], [4.069, 10.345, 7.907], [0.824, 0.913, 15.025], [7.909, 1.447, 13.247], [6.968, 3.82, 9.92], [7.022, 6.645, 13.045], [3.89, 1.062, 5.565], [5.192, 7.603, 6.353], [4.583, 9.655, 10.702], [1.417, 7.651, 10.413], [0.938, 5.101, 10.476], [1.602, 6.241, 9.575], [2.062, 2.992, 5.917], [9.553, 6.292, 6.326], [6.739, 4.906, 8.726], [4.602, 10.347, 6.362], [10.162, 10.208, 6.794], [0.714, 2.523, 8.105], [4.682, 3.587, 5.48], [3.867, 2.398, 7.823], [9.184, 5.924, 11.608], [2.381, 1.803, 12.464], [0.279, 1.008, 5.997], [8.771, 1.95, 9.386], [8.503, 8.655, 9.615], [3.622, 2.554, 6.204], [3.194, 5.87, 9.507], [5.342, 9.486, 12.071], [9.749, 1.21, 15.478], [6.201, 0.14, 6.529], [4.479, 6.776, 9.196], [10.291, 5.34, 17.987], [0.717, 1.28, 10.46], [4.22, 1.172, 8.849], [3.179, 1.801, 9.922], [7.399, 4.626, 5.592], [4.439, 8.884, 5.655], [8.222, 4.952, 8.039], [5.248, 6.187, 5.558], [5.267, 0.413, 9.892], [1.017, 6.368, 8.034], [5.783, 4.693, 5.976], [9.318, 7.638, 8.662], [9.535, 3.535, 11.022], [10.319, 4.788, 11.624], [2.959, 10.095, 10.994], [2.24, 1.144, 11.034], [8.616, 0.073, 12.75], [8.778, 4.847, 6.493], [7.631, 7.822, 10.701], [7.301, 9.563, 7.032], [8.658, 9.953, 6.253], [0.421, 4.397, 13.043], [1.102, 6.919, 13.396], [10.303, 7.266, 7.418], [7.517, 2.246, 11.894], [10.142, 0.188, 8.348], [4.367, 7.405, 7.723], [8.146, 2.9, 10.554], [7.586, 9.566, 8.635], [0.325, 8.695, 6.764], [10.347, 1.604, 9.116], [0.586, 2.57, 6.489], [3.165, 3.674, 15.179], [6.732, 8.081, 6.63], [9.507, 9.5, 10.562], [4.41, 8.143, 10.118], [8.716, 9.488, 22.505], [5.217, 6.766, 22.704], [1.717, 8.24, 24.09], [7.06, 5.336, 20.815], [3.458, 1.844, 24.514], [10.463, 0.403, 22.984], [5.21, 4.236, 22.508], [10.463, 5.652, 22.991], [8.374, 2.638, 19.794], [5.219, 8.239, 24.095], [5.352, 2.47, 20.103], [0.74, 9.696, 12.54], [6.964, 0.402, 22.991], [0.979, 8.597, 15.723], [6.962, 1.841, 24.519], [7.155, 0.228, 20.896], [10.467, 9.535, 24.457], [1.714, 6.765, 22.702], [8.443, 0.157, 18.576], [6.871, 1.374, 19.261], [1.713, 1.516, 22.698], [1.119, 6.194, 18.487], [8.711, 2.988, 24.095], [8.699, 9.343, 20.313], [5.403, 10.308, 18.996], [2.946, 8.237, 20.268], [10.449, 7.172, 15.032], [3.728, 9.896, 14.352], [1.711, 2.987, 24.091], [6.97, 9.535, 24.467], [3.491, 0.125, 20.883], [5.077, 7.6, 19.004], [3.466, 7.096, 24.514], [0.272, 8.286, 20.332], [6.058, 9.535, 16.361], [4.955, 9.037, 20.446], [4.724, 7.922, 17.031], [1.625, 6.694, 20.342], [10.463, 1.841, 24.515], [3.464, 5.652, 22.989], [8.716, 6.766, 22.703], [2.343, 10.124, 15.778], [1.634, 9.853, 20.346], [8.713, 1.518, 22.702], [8.88, 4.44, 20.373], [8.518, 8.184, 18.615], [3.469, 9.538, 24.466], [10.468, 7.093, 24.518], [10.312, 0.307, 20.8], [6.982, 6.751, 19.071], [5.222, 9.486, 22.509], [5.214, 1.514, 22.705], [6.715, 7.179, 17.083], [8.718, 8.239, 24.092], [6.964, 5.651, 22.992], [10.484, 5.544, 20.936], [3.789, 6.144, 16.769], [3.464, 0.402, 22.988], [6.954, 4.284, 24.469], [1.72, 9.487, 22.504], [3.377, 5.554, 20.8], [5.211, 2.99, 24.094], [6.948, 8.173, 20.608], [9.111, 2.068, 14.192], [4.99, 4.404, 20.172], [8.705, 4.238, 22.511], [6.968, 7.092, 24.52], [1.711, 4.236, 22.508], [7.961, 9.024, 16.868], [10.456, 4.284, 24.465], [3.46, 4.287, 24.466], [5.89, 5.087, 18.646], [5.749, 1.882, 17.533], [8.593, 7.652, 15.472], [2.145, 8.21, 12.263], [5.706, 9.31, 14.126], [1.543, 0.489, 18.692], [3.305, 1.346, 16.448], [6.544, 1.174, 14.082], [3.56, 3.624, 18.514], [9.876, 2.192, 16.715], [6.751, 6.086, 15.114], [9.204, 8.109, 12.842], [0.011, 3.898, 18.735], [8.805, 5.633, 18.651], [5.262, 2.411, 15.43], [1.434, 2.826, 13.982], [10.193, 1.686, 18.746], [8.934, 10.363, 15.76], [3.88, 1.376, 18.461], [10.404, 5.587, 16.362], [2.615, 4.6, 16.954], [3.257, 9.198, 17.236], [6.316, 4.104, 15.232]]}, "structure_after_r2SCAN": {"cell_angstrom": [10.5, 10.5, 30.0], "elements": "O Si O O Si O O O Si O O O Si Si O O Si O O Si Si Si O O O O O O O Si Si O O Si O Si Si O Si O O O O O O O Si O O Si O Si O Si O Si O O O Si O O O Si O O Si Si O O O O O O Hf O O Hf O Hf O Hf O O Hf O O O O O O Hf O O Hf Hf O O Hf O Hf O O O O O O Hf Hf Hf O Hf O Hf Hf O Hf O O O O Hf O O O Hf Hf O O Hf O O O Hf O O Hf O O O Hf O O O O O Po Po O O O O O Dy O O O Dy Dy Dy O Po O Po O O", "tags": "1110100111100111100000000110110111001101000010001111101001101001000010112221222212112121221121211111221121111122211211221122122112221211122212211111111111111111111111", "positions_angstrom": [[4.88, 7.743, 14.902], [9.537, 9.612, 12.228], [5.948, 6.138, 9.405], [5.727, 4.44, 7.568], [8.247, 7.031, 12.062], [9.86, 3.636, 6.168], [4.069, 10.345, 7.907], [0.576, 1.185, 14.901], [7.719, 1.541, 13.233], [6.926, 3.818, 9.908], [7.218, 6.424, 13.076], [3.89, 1.062, 5.565], [5.192, 7.603, 6.353], [4.5, 9.636, 10.718], [1.363, 7.472, 10.548], [0.873, 4.906, 10.274], [1.592, 6.162, 9.573], [2.062, 2.992, 5.917], [9.553, 6.292, 6.326], [6.739, 4.906, 8.726], [4.602, 10.347, 6.362], [10.162, 10.208, 6.794], [0.714, 2.523, 8.105], [4.682, 3.587, 5.48], [3.867, 2.398, 7.823], [9.449, 6.095, 11.553], [2.429, 1.808, 12.469], [0.279, 1.008, 5.997], [8.816, 2.056, 9.395], [8.485, 8.642, 9.631], [3.622, 2.554, 6.204], [3.199, 5.848, 9.498], [5.169, 9.393, 12.129], [9.549, 1.588, 15.422], [6.201, 0.14, 6.529], [4.479, 6.776, 9.196], [9.95, 5.716, 18.022], [0.704, 1.317, 10.474], [4.22, 1.172, 8.849], [3.171, 1.804, 9.914], [7.399, 4.626, 5.592], [4.439, 8.884, 5.655], [8.222, 4.952, 8.039], [5.248, 6.187, 5.558], [5.223, 0.389, 9.923], [1.017, 6.368, 8.034], [5.783, 4.693, 5.976], [9.318, 7.638, 8.662], [9.332, 3.6, 11.277], [10.373, 4.777, 11.566], [2.883, 10.087, 10.981], [2.234, 1.158, 11.038], [8.515, 0.138, 12.9], [8.778, 4.847, 6.493], [7.648, 7.767, 10.721], [7.301, 9.563, 7.032], [8.658, 9.953, 6.253], [0.666, 4.454, 12.901], [1.042, 7.115, 13.675], [10.303, 7.266, 7.418], [7.353, 2.112, 11.762], [10.142, 0.188, 8.348], [4.367, 7.405, 7.723], [8.086, 2.907, 10.574], [7.586, 9.566, 8.635], [0.325, 8.695, 6.764], [10.347, 1.604, 9.116], [0.586, 2.57, 6.489], [3.154, 4.056, 15.212], [6.732, 8.081, 6.63], [9.379, 9.572, 10.621], [4.367, 8.134, 10.11], [8.376, 9.884, 22.513], [4.876, 7.162, 22.712], [1.377, 8.636, 24.098], [6.729, 5.71, 20.819], [3.118, 2.24, 24.522], [10.123, 0.799, 22.992], [4.869, 4.632, 22.515], [10.123, 6.048, 22.998], [8.047, 3.023, 19.767], [4.878, 8.635, 24.102], [4.964, 2.846, 20.065], [0.644, 9.737, 12.551], [6.624, 0.798, 22.999], [0.613, 8.967, 15.861], [6.622, 2.237, 24.527], [6.812, 0.63, 20.905], [10.126, 9.931, 24.465], [1.374, 7.161, 22.71], [8.095, 0.556, 18.565], [6.526, 1.775, 19.293], [1.373, 1.912, 22.706], [0.804, 6.537, 18.487], [8.37, 3.384, 24.103], [8.378, 9.746, 20.338], [5.057, 10.708, 19.007], [2.614, 8.634, 20.276], [10.131, 7.561, 15.092], [3.352, 10.004, 14.35], [1.371, 3.383, 24.099], [6.629, 9.931, 24.475], [3.15, 0.546, 20.855], [4.767, 7.998, 19.016], [3.126, 7.492, 24.522], [-0.055, 8.683, 20.339], [5.76, 9.902, 16.361], [4.612, 9.434, 20.456], [4.456, 8.199, 17.051], [1.294, 7.072, 20.346], [10.123, 2.237, 24.523], [3.124, 6.048, 22.997], [8.375, 7.162, 22.711], [2.046, 10.41, 15.828], [1.299, 10.248, 20.35], [8.373, 1.914, 22.709], [8.55, 4.807, 20.406], [8.222, 8.576, 18.659], [3.128, 9.934, 24.473], [10.127, 7.489, 24.526], [9.983, 0.714, 20.781], [6.672, 7.135, 19.123], [4.881, 9.882, 22.517], [4.874, 1.91, 22.713], [6.45, 7.556, 17.121], [8.377, 8.635, 24.099], [6.623, 6.047, 23.0], [10.147, 5.936, 20.938], [3.35, 6.553, 16.796], [3.123, 0.798, 22.996], [6.614, 4.68, 24.476], [1.38, 9.883, 22.512], [3.033, 5.944, 20.794], [4.87, 3.386, 24.101], [6.618, 8.574, 20.63], [8.82, 2.338, 14.134], [4.634, 4.786, 20.185], [8.365, 4.634, 22.518], [6.628, 7.488, 24.527], [1.371, 4.632, 22.516], [7.669, 9.46, 16.928], [10.116, 4.68, 24.472], [3.119, 4.683, 24.473], [5.513, 5.503, 18.667], [5.448, 2.244, 17.536], [8.284, 8.138, 15.478], [2.019, 8.225, 12.357], [5.378, 9.618, 14.204], [1.24, 0.855, 18.647], [2.993, 1.675, 16.347], [6.318, 1.406, 14.043], [3.195, 3.985, 18.463], [9.81, 2.608, 16.615], [6.655, 6.38, 15.172], [9.132, 8.179, 12.912], [-0.331, 4.264, 18.741], [8.472, 6.019, 18.698], [5.144, 2.764, 15.463], [1.607, 2.955, 13.993], [9.861, 2.062, 18.68], [8.677, 10.812, 15.856], [3.562, 1.715, 18.412], [9.979, 5.988, 16.398], [2.307, 4.922, 16.887], [3.051, 9.566, 17.257], [6.282, 4.397, 15.432]]}, "notes_on_the_results": {"known_limit": "Where our DFT code holds a lanthanide's 4f shell in the core, it uses pslibrary's PAW files with an added f projector. That projector was set by agreement with VASP, so a repeat in VASP isn't wholly independent. "}, "run_times": ["melt and quench of 2 cells with the learned potential PET-MAD, 64 runs (166 atoms): 2,064 to 7,037 s each on 4 vCPUs (AMD EPYC, Intel Xeon).", "r²SCAN relaxation in our DFT code, 128 runs (166 atoms): 518 to 2,985 s each on 16 vCPUs (AMD EPYC, Intel Xeon).", "HSE06 single point in our DFT code, 4 runs (166 atoms): 875 to 1,582 s each on 16 vCPUs (AMD EPYC, Intel Xeon)."]}